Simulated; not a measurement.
{"formula": "CaScZrIr2", "space_group": "I-4m2", "property": "relaxed structure and formation energy", "method": {"name": "r²SCAN", "program": "our DFT code", "known_error": "On alloys and other crystals with few anions or none in our tests, it missed measured formation enthalpies by 0.05 eV per atom and volumes by 1.5% on average. Its competing phases and elements may have used any of our builds. Put on one zero, their energies agreed within 0.13 meV per atom in nine of ten, but about one magnetic run in fifty ended in another state."}, "notes": ["A learned potential took the relaxation's first steps, and DFT finished it. No distortion of lower symmetry was looked for, except any that an order of spins or orbitals brings, so the crystal may be unstable against one.", "The values with spin–orbit coupling rest on a further run, with no atom moved. All the others leave it out. In our tests on six compounds, our DFT code and VASP differed by 0.01 eV per atom on average in the coupling's effect on the formation energy.", "The hull is built from a list of measured and predicted phases of these elements, in the same method. Most of those were relaxed by a learned potential and then loosely by DFT, which in a few left the potential's cell as it was.", "In our tests the cohesive energies of 22 transition metals missed by 0.4 eV per atom on average, and a compound carries its elements' errors in proportion.", "The states at the Fermi level are averaged over about 0.1 eV.", "Our list of phases has no other structure of this formula, so none was compared."], "values": {"formation_energy_eV_per_atom": -0.781, "energy_above_hull_meV_per_atom": 56, "cohesive_energy_eV_per_atom": 5.99, "band_gap_eV": 0.0, "states_at_fermi_level_per_eV_per_atom": 0.49, "unenhanced_sommerfeld_coefficient_mJ_per_K2_per_mol_of_atoms": 1.16, "density_g_per_cm3": 8.48, "volume_Å3_per_atom": 21.97, "magnetic_order": "none", "formation_energy_with_spin_orbit_eV_per_atom": -0.766, "band_gap_with_spin_orbit_eV": 0.0, "states_at_fermi_level_with_spin_orbit_per_eV_per_atom": 0.54, "dimensions_of_bonding": 3, "is_polar": false, "nearest_neighbours_Å": {"Ir–Ir": 2.56, "Sc–Ir": 2.69, "Zr–Ir": 2.69, "Ca–Ir": 3.37}, "neighbours": {"Ca": "8 Ir at 3.37 Å, 4 Sc at 3.59 Å and 4 Zr at 3.59 Å", "Sc": "4 Ir at 2.69 Å, 4 Zr at 3.11 Å and 4 Ca at 3.59 Å [distorted cuboctahedron]", "Zr": "4 Ir at 2.69 Å, 4 Sc at 3.11 Å and 4 Ca at 3.59 Å [distorted cuboctahedron]", "Ir": "1 Ir at 2.56 Å, 2 Sc at 2.69 Å, 2 Zr at 2.69 Å and 4 Ca at 3.37 Å"}, "lowest_mixture_of_other_formulas": [{"formula": "ScIr", "space_group": "Pm-3m", "share_of_atoms": 0.4, "formation_energy_eV_per_atom": -1.122, "structure_is_from": "the Materials Project"}, {"formula": "ZrIr", "space_group": "Cmcm", "share_of_atoms": 0.4, "formation_energy_eV_per_atom": -0.972, "structure_is_from": "the Materials Project"}, {"formula": "Ca", "share_of_atoms": 0.2}], "energy_above_that_mixture_meV_per_atom": 56}, "structure": {"cell": {"a": 4.403, "c": 11.332}, "sites": [["Ca", "2a", 0, 0, 0], ["Sc", "2c", 0, 0.5, 0.25], ["Zr", "2d", 0, 0.5, 0.75], ["Ir", "4e", 0, 0, 0.3869]], "relaxed_in": "r²SCAN", "before_relaxation": {"source": "a calculated one from the Alexandria database", "space_group": "I-4m2", "cell": {"a": 4.425, "c": 11.4}, "sites": [["Ca", "2a", 0, 0, 0], ["Sc", "2c", 0, 0.5, 0.25], ["Zr", "2d", 0, 0.5, 0.75], ["Ir", "4e", 0, 0, 0.3867]]}}, "notes_on_the_results": {"notes": ["The formation energy is relative to fcc Ca, hcp Sc (ferromagnetic in r²SCAN, unlike the real metal; the moments lower that metal by about 40 meV per Sc atom), ω-Zr (lower in r²SCAN than its usual form) and fcc Ir.", "No lower state came from starting with parallel or opposed spins."]}, "run_times": {"relaxation_and_ground_state": ["The learned potential PET-MAD, first guess at the structure, which DFT may not use (5 atoms): 12 s on 4 vCPUs (Intel Xeon).", "Our DFT code, r²SCAN single point, 8 runs: from 8 s (5 atoms, 75 k-points, spin-polarised) to 31 s (10 atoms, 144 k-points, spin-polarised, light settings) on 4 vCPUs (AMD EPYC), summing to 2.0 min.", "Our DFT code, r²SCAN single point (10 atoms, 144 k-points, spin-polarised, light settings): 15 s on 16 vCPUs (AMD EPYC).", "Our DFT code, r²SCAN relaxation (5 atoms, 400 k-points, 6 steps): 20 s on 4 vCPUs (AMD EPYC).", "Our DFT code, r²SCAN single point with band energies (5 atoms, 400 k-points, bands at 184 k-points): 23 s on 4 vCPUs (AMD EPYC).", "Our DFT code, r²SCAN single point with density of states (5 atoms, 243 k-points, 1,944-point k-mesh for the density of states): 20 s on 4 vCPUs (AMD EPYC).", "Our DFT code, r²SCAN+SOC single point with density of states (5 atoms, 243 k-points, 1,944-point k-mesh for the density of states): 20 s on 16 vCPUs (AMD EPYC).", "Together these used 22 vCPU-minutes."]}}